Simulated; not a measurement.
{"formula": "C14H32B2CoO18", "space_group": "P-1", "property": "effective masses", "method": {"name": "r²SCAN+rVV10 without spin–orbit coupling or phonons, as the bare bands' conductivity masses, averaged over each edge's carriers at 300 K", "program": "The DFT code and BoltzTraP2 26.3.1"}, "notes": ["A carrier's mass is the harmonic mean over directions.", "The distance to the next band is the least at one k-point, among the states within 0.1 eV of the edge.", "A density-of-states mass is that of one band with both spins which would hold as many carriers.", "The moments are held in their order, which a real crystal may have lost at 300 K. Another order, even of nearly the same energy, can halve or double a heavy mass.", "Values are capped at 50 mₑ. A heavier mass is only rough, and the interpolation's noise can make it far too light.", "Coordinates of k are in the reciprocal axes of the conventional cell.", "The remaining notes are on the crystal's structure and ground state.", "Without a U, the gap in r²SCAN+rVV10 of a compound with moments on an open d shell can be several times too narrow.", "r²SCAN+rVV10 can choose the wrong magnetic order, or give one to a crystal that really has none."], "caution": "Some of these results are doubtful; see the notes after them.", "structure": {"cell": {"a": 6.534, "b": 9.46, "c": 9.751, "alpha": 98.16, "beta": 91.77, "gamma": 107.56}, "sites": [["Co", "1a", 0, 0, 0], ["H", "2i", 0.0055, 0.8949, 0.3692], ["H", "2i", 0.0726, 0.2827, 0.9595], ["H", "2i", 0.1767, 0.7936, 0.0546], ["H", "2i", 0.1851, 0.0583, 0.261], ["H", "2i", 0.1842, 0.2205, 0.237], ["H", "2i", 0.1888, 0.3243, 0.5176], ["H", "2i", 0.2047, 0.3285, 0.7718], ["H", "2i", 0.2101, 0.8397, 0.3581], ["H", "2i", 0.2338, 0.4389, 0.184], ["H", "2i", 0.2394, 0.0226, 0.5483], ["H", "2i", 0.2763, 0.0468, 0.8105], ["H", "2i", 0.3419, 0.6846, 0.2157], ["H", "2i", 0.3966, 0.1696, 0.6369], ["H", "2i", 0.3625, 0.8049, 0.5834], ["H", "2i", 0.372, 0.8085, 0.8357], ["H", "2i", 0.4087, 0.1349, 0.948], ["B", "2i", 0.2752, 0.5592, 0.3701], ["C", "2i", 0.2288, 0.4305, 0.5875], ["C", "2i", 0.2363, 0.4323, 0.7298], ["C", "2i", 0.2753, 0.564, 0.5312], ["C", "2i", 0.2893, 0.5686, 0.8205], ["C", "2i", 0.3016, 0.5701, 0.9733], ["C", "2i", 0.3262, 0.6993, 0.6235], ["C", "2i", 0.3326, 0.7024, 0.7663], ["O", "2i", 0.0407, 0.8153, 0.0668], ["O", "2i", 0.1674, 0.1189, 0.1909], ["O", "2i", 0.1629, 0.9279, 0.3852], ["O", "2i", 0.222, 0.4257, 0.2836], ["O", "2i", 0.2452, 0.4474, 0.0196], ["O", "2i", 0.2624, 0.0889, 0.639], ["O", "2i", 0.2939, 0.0427, 0.91], ["O", "2i", 0.3342, 0.6943, 0.3193], ["O", "2i", 0.3679, 0.6963, 0.0535]], "relaxed_in": "r²SCAN+rVV10", "starting_structure": "a measured one from the Crystallography Open Database"}, "values": {"electron_mass_mₑ": 24, "electron_masses_by_direction_mₑ": {"at 2° from c": 10, "at 20° from the normal to the bc plane": "over 50", "at 9° from [1−10]": "over 50"}, "electron_density_of_states_mass_mₑ": 11, "effective_density_of_conduction_states_at_300_K_per_cm3": 8.6e+20, "conduction_bottom_at": "zone-boundary point k = (0, 0.5, 0)", "distance_to_the_next_conduction_band_of_its_spin_eV": 0.01, "distance_to_the_conduction_bottom_of_the_other_spin_eV": 0.03, "hole_mass_mₑ": "over 50", "hole_masses_by_direction_mₑ": {"at 14° from [11−1]": "over 50", "at 22° from [111]": "over 50", "at 10° from [1−10]": "over 50"}, "hole_density_of_states_mass_mₑ": 16, "effective_density_of_valence_states_at_300_K_per_cm3": 1.6e+21, "valence_top_at": "zone-boundary point k = (0.5, −0.5, 0.5)", "distance_to_the_next_valence_band_of_its_spin_eV": 0.12, "distance_to_the_valence_top_of_the_other_spin_eV": 0.93}, "ground_state": {"method": "r²SCAN+rVV10", "program": "dft", "energy_above_hull_meV_per_atom": 101, "magnetic_order": "ferromagnetic", "kind_of_order_is_decided_in_this_method": false}, "notes_on_the_results": {"notes": ["Electrons, whose edge lies at the zone-boundary point k = (0, 0.5, 0): 10.2 mₑ at 2° from c, 58 at 20° from the normal to the bc plane and 130 at 9° from [1−10], with a harmonic mean of 24.5. Their density-of-states mass, that of one band with both spins which would hold as many carriers as all their valleys do, is 10.6 mₑ. At the edge's own wavevector, the next band of its spin lies 0.08 eV higher. Among the states within 0.1 eV of the edge, that vertical distance falls to about 0.01 eV. The other spin's edge lies about 0.03 eV higher.", "The valence band comes within 0.02 eV of its top at the zone-boundary point k = (0, 0.5, 0) too.", "Holes, whose edge lies at the zone-boundary point k = (0.5, −0.5, 0.5): 3000 mₑ at 14° from [11−1], 3600 at 22° from [111] and 6600 at 10° from [1−10], with a harmonic mean of 3900. Their band comes within 0.02 eV of that edge at the zone-boundary point k = (0, 0.5, 0), where the gap counts as direct. Their density-of-states mass, that of one band with both spins which would hold as many carriers as all their valleys do, is 15.7 mₑ. At the edge's own wavevector, the next band of its spin lies 0.13 eV lower. Among the states within 0.1 eV of the edge, that vertical distance falls to about 0.12 eV. The other spin's edge lies about 0.93 eV lower.", "HSE06 puts the conduction bottom at Γ, so the electrons' masses may differ from these.", "HSE06 puts the valence top at Γ, so the holes' masses may differ from these.", "The gap of these bands, 1.87 eV, is well under HSE06's, 3.93, but HSE06 can overstate the gaps of such compounds, so either may be the nearer.", "The remaining notes are on the crystal's structure and ground state.", "The magnetic order is undecided, since the lowest states are too close to rank with confidence."], "on_the_method": {"known_error": "We have no test on magnets or on crystals of molecules or on bands as narrow as its electrons' and holes', whose masses depend strongly on the functional, and whose real carriers often hop as small polarons."}}, "run_times": {"this_property": ["r²SCAN+rVV10 single point with band energies, 5 runs (67 atoms, 80 k-points, spin-polarised): from 96 s (bands at 107 k-points) to 6.7 min (bands at 320 k-points) on 16 vCPUs, summing to 16 min.", "BoltzTraP2, band interpolation and Boltzmann transport (67 atoms, 7 bands, 426 irreducible k-points): 5 s on 4 vCPUs (Intel Xeon).", "Together these used 4.4 vCPU-hours."]}}